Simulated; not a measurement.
{"formula": "CrAsTe", "space_group": "P2_13", "property": "band gap", "method": {"name": "HSE06, without phonons or spin–orbit coupling, but for the values that name the coupling", "program": "dft", "known_error": "In our tests on 44 magnetic insulators of 3d metals, HSE06 missed the measured gap, mostly an edge of absorption, by 0.7 eV on average, and was usually too wide."}, "notes": ["The least direct gap is taken within one spin.", "HSE06's band edges were sought on its k-mesh, at points where the ground state's bands lie at or near their edges, and where its own levels pointed to a narrower gap. So a place that symmetry doesn't fix is usually taken from those bands, and is only rough.", "HSE06 can open a false gap in a magnetic chalcogenide, pnictide or intermetallic compound of V, Cr, Fe, Co or Ni that is really a metal, or make a real gap far too wide: in one of our tests three times the measured one.", "That is with the moments along c, and is only an estimate, since a magnet's band edges may be other states in the two methods.", "Coordinates of k are in the reciprocal axes of the conventional cell.", "The remaining notes are on the crystal's structure and ground state.", "r²SCAN can choose the wrong magnetic order, or give one to a crystal that really has none."], "structure": {"cell": {"a": 6.39}, "sites": [["Cr", "4a", 0.2655, 0.2655, 0.2655], ["As", "4a", 0.8689, 0.8689, 0.8689], ["Te", "4a", 0.6325, 0.6325, 0.6325]], "relaxed_in": "r²SCAN", "starting_structure": "a calculated one from the Alexandria database"}, "values": {"band_gap_eV": 1.04, "gap_type": "indirect", "valence_top_at": "near k = (0.35, 0.34, 0)", "conduction_bottom_at": "Γ", "least_direct_gap_eV": 1.39, "least_direct_gap_at": "near k = (0.26, 0.01, 0.01)", "band_gap_with_spin_orbit_eV": 1.01}, "ground_state": {"method": "r²SCAN", "program": "dft", "energy_above_hull_meV_per_atom": 5, "band_gap_eV": 0.79, "band_gap_with_spin_orbit_eV": 0.75, "magnetic_order": "ferromagnetic"}, "notes_on_the_results": {"notes": ["Both edges belong to the majority spin.", "The gap with spin–orbit coupling is HSE06's, less the 0.03 eV that the coupling takes from the gap in r²SCAN on this structure."]}, "run_times": {"this_property": ["HSE06 single point with band energies (12 atoms, 32 k-points, bands at 2 k-points, spin-polarised): 87 s on 16 vCPUs (AMD EPYC).", "PBEsol+U single point, 6 runs (12 atoms, 3×3×3 k-mesh, spin-polarised): 12 to 28 s each on 4 vCPUs (AMD EPYC), summing to 2.2 min.", "PBEsol+U search for the lowest filling of the orbitals (12 atoms, 3×3×3 k-mesh, spin-polarised, light settings): 2.8 min on 4 vCPUs (AMD EPYC).", "HSE06 single point with band energies (12 atoms, 32 k-points, bands at 2 k-points, spin-polarised): 2.0 min on 16 vCPUs (AMD EPYC).", "Together these used 76 vCPU-minutes."]}}